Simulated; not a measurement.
{"formula": "ScTaRh2Sb2", "space_group": "Pmn2_1", "property": "orbital make-up of the electronic states", "method": {"name": "r²SCAN, with Löwdin's projections of the states", "program": "our DFT code", "known_error": "In our tests on 61 crystals, our DFT code and VASP agreed within 0.05 eV on a centre and 1 point on a share nine times in ten, but another choice of orbitals often changes a share by 10 to 60% of itself, and typically moves a centre by 0.1 eV, or by 0.3 for an early metal's d and 0.7 for a metal's p."}, "notes": ["Our DFT code projects the states on free atoms' orbitals, made orthogonal by Löwdin's method, and our own script averages over energy, so counts and shares are approximate.", "A shell's centre is the mean energy of the middle 80% of its filled states, over all its element's atoms, and its marks are the means around their 10% and 90% points. Its count includes its share of the bonds, so a formally empty shell has one too.", "Energies are from the valence-band top, and states are counted down to −12 eV, or −17 for Sc 3d, Ta 5d, Sb 5s and Sb 5p. A shell may have gaps between its marks, so its centre is a mean and needn't be a level. Weight in a distant band can pull a mark far out, and the centre too.", "The shares of the highest filled and the lowest empty state are means over any states that are degenerate with them. Those within 0.3 eV can differ, since a flatter band nearby can outweigh that state.", "The rest of the states lies in shells that aren't named, such as most elements' outer s, or in no orbital, as between the atoms. Most metals' empty p shells aren't projected on, so their neighbours' counts and shares take in part of that weight.", "The d shell of Sc is wide enough to take in part of the neighbours' states, so its weight in the filled states can be too high.", "These states are calculated without spin–orbit coupling, which would split Sb 5p and Ta 5d.", "The remaining notes are on the crystal's structure and ground state.", "With spin–orbit coupling a gap in r²SCAN is usually too narrow, so it needn't be nearer the real one than the gap without."], "caution": "The crystal's structure or ground state is in some doubt; see the notes after the results.", "values": {"filled_shells": {"Sc 3d": {"electrons_per_atom": 1.8, "centre_eV": -2.07, "lower_mark_eV": -5.9, "upper_mark_eV": -0.5}, "Ta 5d": {"electrons_per_atom": 3.8, "centre_eV": -2.75, "lower_mark_eV": -5.8, "upper_mark_eV": -0.8}, "Rh 4d": {"electrons_per_atom": 8.4, "centre_eV": -3.18, "lower_mark_eV": -4.9, "upper_mark_eV": -1.5}, "Sb 5s": {"electrons_per_atom": 1.5, "centre_eV": -10.26, "lower_mark_eV": -11.0, "upper_mark_eV": -6.4}, "Sb 5p": {"electrons_per_atom": 3.6, "centre_eV": -3.64, "lower_mark_eV": -5.7, "upper_mark_eV": -1.0}}, "shares_within_0.3_eV_of_the_valence_band_top_percent": {"Sc 3d": 37, "Ta 5d": 25, "Sb 5p": 16, "Rh 4d": 16, "Sb 5s": 1, "the rest": 6}, "shares_within_0.3_eV_of_the_conduction_band_bottom_percent": {"Ta 5d": 54, "Rh 4d": 21, "Sc 3d": 11, "Sb 5p": 9, "Sb 5s": 1, "the rest": 3}, "shares_of_the_highest_filled_state_percent": {"Sc 3d": 41, "Ta 5d": 28, "Rh 4d": 14, "Sb 5p": 11, "the rest": 6}, "shares_of_the_lowest_empty_state_percent": {"Ta 5d": 72, "Rh 4d": 11, "Sc 3d": 9, "Sb 5p": 4, "Sb 5s": 2, "the rest": 2}}, "structure": {"cell": {"a": 4.393, "b": 8.793, "c": 6.215}, "sites": [["Sc", "2a", 0, 0.1232, 0], ["Ta", "2a", 0, 0.6239, 0.0131], ["Rh", "2a", 0, 0.3869, 0.2717], ["Rh", "2a", 0, 0.8606, 0.2429], ["Sb", "2a", 0, 0.1222, 0.4973], ["Sb", "2a", 0, 0.6296, 0.5186]], "relaxed_in": "r²SCAN", "starting_structure": "a calculated one from the Open Quantum Materials Database"}, "ground_state": {"method": "r²SCAN", "program": "our DFT code", "energy_above_hull_meV_per_atom": 0, "magnetic_order": "none"}, "notes_on_the_results": {"notes": ["The remaining notes are on the crystal's structure and ground state.", "Without spin–orbit coupling, a narrow gap in r²SCAN of a compound of Sb, Te, Hg or Tl can be too wide as well as too narrow."]}, "run_times": {"this_property": ["Our DFT code, r²SCAN single point with density of states (12 atoms, 140 k-points, 819-point k-mesh for the density of states): 57 s on 16 vCPUs (AMD EPYC)."]}}